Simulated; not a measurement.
{"formula": "Ir2Cu3Zn4", "space_group": "C2/m", "property": "optical response and colour of a metal", "method": {"name": "r²SCAN", "program": "dft", "known_error": "In our tests on 21 metals, its reflectance near 633 nm missed the measured one by 4 percentage points in the median, but by 19 to 28 in copper, TiN and AuAl₂, and in an earlier test by 38 in VN."}, "notes": ["The spectrum is that of independent particles, without local fields or spin–orbit coupling. The free electrons' damping isn't calculated, but taken as 0.1 eV. The transitions between bands are smeared by 0.1 eV, and their lifetimes, which would smooth peaks and dips, are left out.", "A reflectance is a flat surface's at normal incidence, and the colour is that of its mirror reflection in daylight. They and ε are means over polarisations. The film is free-standing and has that mean ε, and the sunlight is AM1.5G. The sphere is far smaller than the wavelength, and a value for a range is a mean over photon energy.", "r²SCAN puts the filled d bands of Cu too high, so any transitions from them begin too low, in a true metal by some tenths of an eV.", "The lowest plasmon is taken as the first energy at which ε₁ rises through zero with an ε₂ under 2, or under 5 if that zero is sharp. The strongest peak of energy loss can lie far higher. Over 8 eV ε₁ often grazes zero, so the plasmon can be many eV wide, and another zero could have counted. Its energy hasn't been tested against measurement."], "values": {"unscreened_plasma_energy_of_free_electrons_eV": 5.21, "least_unscreened_plasma_energy_over_polarisations_eV": 3.6, "polarisation_of_plasmon_and_onset": "in the direction in which the crystal conducts best", "lowest_plasmon_eV": 15.9, "interband_onset_eV": null, "reflectance_percent": {"450 nm": 54, "550 nm": 60, "633 nm": 65, "650 nm": 65}, "permittivity_at_633_nm": {"ε1": -9.8, "ε2": 19}, "interband_ε2": {"0.5 eV": 100, "0.75 eV": 48, "1 eV": 32, "1.25 eV": 29, "1.5 eV": 25, "2 eV": 18, "3 eV": 9.8, "5 eV": 7.9}, "plasmonic_quality_−ε1/ε2_at_633_nm": 0.51, "colour_CIELAB": {"L*": 82, "a*": 0, "b*": 6, "C*": 6}, "sunlight_absorbed_by_an_opaque_piece_percent": 35, "daylight_through_a_10_nm_film_percent": 26, "width_of_hyperbolic_range_eV": 0.0, "absorption_of_a_small_sphere_in_water_um2_per_um3": {"400 to 700 nm": 20, "700 to 1350 nm": 4.6}, "mean_interband_ε2_from_800_to_2500_nm": 41}, "structure": {"cell": {"a": 7.881, "b": 3.859, "c": 7.867, "beta": 102.65}, "sites": [["Ir", "4i", 0.3344, 0, 0.7795], ["Cu", "2a", 0, 0, 0], ["Cu", "4i", 0.3325, 0, 0.442], ["Zn", "4i", 0.0043, 0, 0.3366], ["Zn", "4i", 0.3327, 0, 0.111]], "relaxed_in": "r²SCAN", "starting_structure": "a calculated one from the Alexandria database"}, "ground_state": {"method": "r²SCAN", "program": "dft", "energy_above_hull_meV_per_atom": 57, "magnetic_order": "none"}, "notes_on_the_results": {"notes": ["The free electrons' plasma energy is 5.21 eV (6.1 at 6° from a, 5.6 along b and 3.6 nearly perpendicular to the ab plane). The plasmon is given for light polarised in the direction in which the crystal conducts best. With the transitions between bands, the lowest plasmon lies at 15.90 eV, where that polarisation's ε₁ rises through zero and ε₂, with the free electrons' part, is 1.4.", "For light polarised in the direction in which the crystal conducts best, the ε₂ of the transitions between bands is already over 1 at 0.3 eV, the lowest energy that is looked at, so no onset is given. A clear window, in which it stays under 1 just above the plasmon, is looked for only where the plasmon lies under 5 eV.", "At 633 nm, depending on the polarisation, the reflectance runs from 63 to 66%, a contrast of 3 points.", "The absorption of a small sphere of it in water has no strong, clear peak between 0.5 and 5 eV, but rises to 58 μm² per μm³ by 5 eV. The sphere's plasmon needs ε₁ near −3.5 and a small ε₂.", "From 3.38 eV to 5.47 eV, ε₁ is negative for one polarisation and positive for another, and that is the widest of several such stretches. But to count as hyperbolic it has to be larger in size than ε₂ in both, and no such range is 0.05 eV wide. Within that stretch it comes nearest at 4.06 eV, where ε is −0.82 + 7.5i along a and 0.84 + 7.7i perpendicular to the ab plane."]}, "run_times": {"this_property": ["r²SCAN single point with independent-particle optics (9 atoms, 576 k-points, 288-point k-mesh for the optics, 120 bands, k·p interpolation between the k-points): 2.6 min on 4 vCPUs (AMD EPYC)."]}}